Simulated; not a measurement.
{"formula": "LiNdP4N8", "space_group": "Pnma", "property": "band gap under pressure", "method": {"name": "r²SCAN, from cells of slightly less and more volume with the shape and atoms relaxed, at 0 K", "program": "our DFT code", "known_error": "In our tests of r²SCAN on nine mostly stiff crystals without moments, the gap's dE/d ln V was on average 1.0 eV from the measured one and its dE/dP 7 meV per GPa, though a soft crystal's error per GPa can be many times that; none of those tests used our PAW files with 4f in the core."}, "notes": ["With 4f held in the core, the band edges are those of the other electrons, and the real crystal may have a 4f level between them.", "The remaining notes are on the crystal's structure and ground state.", "Nd is calculated as trivalent, with its 4f electrons held in the core, so their moment and levels are left out. Its PAW file is pslibrary's, regenerated with an added f projector that was set by agreement with VASP.", "The gap in r²SCAN is usually too narrow, but the 4f levels that are left out, above all Pr's and Tb's, can really lie inside a wide gap, and make the real one narrower still."], "values": {"gap_slope_with_pressure_meV_per_GPa": 22.8, "gap_slope_with_log_volume_eV": -3.72, "least_direct_gap_slope_with_log_volume_eV": -3.07, "hydrostatic_bulk_modulus_GPa": 163}, "structure": {"cell": {"a": 8.745, "b": 7.881, "c": 9.135}, "sites": [["Li", "4c", 0.0531, 0.25, 0.0658], ["Nd", "4c", 0.4138, 0.25, 0.0855], ["P", "8d", 0.0704, 0.5628, 0.1908], ["P", "8d", 0.2289, 0.5591, 0.918], ["N", "4c", 0.199, 0.25, 0.42], ["N", "4c", 0.4766, 0.25, 0.6388], ["N", "8d", 0.0763, 0.5661, 0.8171], ["N", "8d", 0.1296, 0.5571, 0.3593], ["N", "8d", 0.1971, 0.0252, 0.0788]], "relaxed_in": "r²SCAN", "starting_structure": "a calculated one from the Materials Project"}, "ground_state": {"method": "r²SCAN", "program": "our DFT code", "energy_above_hull_meV_per_atom": 0, "band_gap_eV": 3.91, "magnetic_order_without_4f_moments": "none"}, "notes_on_the_results": {"notes": ["With 2% less and more volume (steps of 0.02 in ln V), and the shape and atoms relaxed, the pressure changes by +3.39 and −3.13 GPa, which is a bulk modulus of 163 GPa. Each 1% of volume changes a by 0.38%, b by 0.32% and c by 0.30%.", "The r²SCAN gap changes by +72 meV when squeezed and by −77 meV when stretched, so dE/d ln V is −3.72 eV and dE/dP is 22.8 meV per GPa.", "The least direct gap changes by +58 meV when squeezed and by −65 meV when stretched, so its dE/d ln V is −3.07 eV and its dE/dP is 18.8 meV per GPa."]}, "run_times": {"this_property": ["Our DFT code, r²SCAN relaxation in a fixed cell, 6 runs (56 atoms, 72 k-points): from 21 s (4 steps) to 2.2 min (5 steps) on 16 vCPUs, summing to 4.9 min.", "Our DFT code, r²SCAN single point with band energies, 3 runs (56 atoms, 3×3×3 k-mesh, bands at 35 k-points): 30 to 59 s each on 16 vCPUs (Intel Xeon), summing to 2.0 min.", "Together these used 1.9 vCPU-hours."]}}